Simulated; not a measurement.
{"kind": "the pinning of a ferroelectric domain wall by a point defect", "material": "Hf₀.₅Zr₀.₅O₂ (ordered, in planes that alternate along c)", "phase": "the polar orthorhombic phase (Pca2₁), with its long axis a, its polar and spacer layers of oxygen stacked along b, and its polar axis c. Its non-polar parent is taken as the cubic fluorite", "condition": "on its own relaxed lattice", "wall": "180° wall on (010), with the tetragonal pattern kept and the polar layers in register", "domains": "B is A under the operation (−a,b,−c) about a cation's site of the cubic fluorite. The tetragonal pattern is the oxygen columns' alternating shift along a.", "route": "As the wall moves, each oxygen stays within its own tetrahedron of cations.", "defect": "a vacancy of O, neutral", "site": "at (0.25, 0.25, 0.25) of the non-polar parent's cell. The oxygen's site has 4 cation neighbours in A and 4 in B", "method": "Plane-wave PAW DFT at 0 K, with no applied field and no zero-point energy, in our DFT code, whose builds are named with the runs below. The main method is r²SCAN+rVV10, on whose forces the structures were relaxed. The periodic cell has 216 sites and two walls, and is 45 Å long. Its vectors are held at the clean cell's, midway through a step. The defect repeats every 7.3 Å along the wall, one to 53 Å², and every energy is for that area. One wall was put at 4 places, 5.0 Å apart. At each, the defect began on its own site, wherever the switching had carried that, and its diffusion wasn't searched. Deep in a domain the defect lies 15.1 Å or more from either wall. Each time DFT relaxed it, the learned potential PET-MAD then relaxed 11 shaken copies, and DFT tried the lowest other forms that it found, and those from the wall's other places, if any. PET-MAD also relaxed up to 18 starts each time with one nearby oxygen moved by about 1 Å. DFT tried up to three low forms from those, and any like forms from the other places, short of a hop, which lowered none of the structures. A wall's stated distance leaves out any slide or lean of under a fifth of a step. At its lowest place, the host's moves and any empty site count from a clean cell whose wall lies only about there, which can shift them by 0.1 Å or more. A climbing elastic band joins each place to the next. It began on the clean wall's path, and on another too where PET-MAD found a lower one from other orders of the moving rows. The values in r²SCAN, PBEsol, LDA and HSE06 are single points on the main method's structures, stretched to each one's own lattice, which tend to agree better than separate relaxations would. At this wall the LDA can favour the form halfway through a step, where it usually has no point. So its barriers, which count from a band's ends, can lie far under its highest climbs, as they did by 21 to 69% in three alloys that are rich in Zr. Our DFT code's energies are on a shifted 2×2×1 k-mesh, at a cutoff of 540 eV (510 in HSE06). Its search for lower electronic states was on for each of those points. They began as closed shells, and all of the main method's were also tested with spin.", "numerical_checks": "For 55 cases in AlN, GaN and ZnO, a cell of 1.5 or 2 times the area, with longer columns, changed 54 bindings by 0.012 eV on average (7% of their mean size, and 0.15 eV at most, though some under 0.04 eV rose by half or more), and one by 0.22 eV, or 46% (GaN's N vacancy with a charge of +3, which took another form in the wider cell). But the barrier through the defect, less the clean wall's, fell in 46 of the 47 that have one, on average by about 100% of its mean size, and in nine enough to change its sign. For three defects in PbTiO₃, at 2.25 times the area, those two changes were 27% and 87%. For six at HfO₂'s Pbca wall, at twice the area, they were 7% and 104%, and for a charged vacancy the second changed sign. At another of HfO₂'s (010) walls three bindings fell by 8 to 38%, most for a charged vacancy that had held the wall partway through a step. So barriers, and such bindings, hold only for the cell that is named. Other walls of fluorites, and the niobates, hadn't been compared so. In 16 cases VASP's bindings on the same structures differed by 4% on average. Three times as many shaken copies changed none of 15 defects in AlN, HfO₂ and PbTiO₃ by over 1 meV, but shakes can miss a lower form altogether. Only fluorites can have had such starts, and the method says if they did. ", "series": ["The 180° wall on (010), with the tetragonal pattern kept and the polar layers in register, moving so that each oxygen stays within its own tetrahedron of cations, in Hf₀.₅Zr₀.₅O₂ (ordered, in planes that alternate along c), on its own relaxed lattice, with a defect at (0.25, 0.25, 0.25) of the non-polar parent's cell, in a supercell of 216 sites, changing the defect", "The 180° wall on (010), with the tetragonal pattern kept and the polar layers in register, moving so that each oxygen stays within its own tetrahedron of cations, in Hf₀.₅Zr₀.₅O₂ (ordered, in planes that alternate along c), with a vacancy of O, neutral, at (0.25, 0.25, 0.25) of the non-polar parent's cell, changing the biaxial strain", "The 180° wall on (010), with the tetragonal pattern kept and the polar layers in register, moving so that each oxygen stays within its own tetrahedron of cations, with a vacancy of O, neutral, at (0.25, 0.25, 0.25) of the non-polar parent's cell, in a supercell of 216 sites, changing the crystal"], "lab_check": "No measured wall energy, barrier or binding energy was found for HfO₂ or ZrO₂, so these values are unchecked. Of the first twelve 180° walls calculated in Hf₀.₅Zr₀.₅O₂, the main method's lowest is the one that is locally Pbca, which is the one that has been imaged (PMC8814215). That is a weak test, since earlier calculations agree. A preprint's line scans find more La at two of HfO₂'s walls than in the domains (arXiv:2603.15041), and our mark, set beforehand, was that La paired with a vacancy binds by over 0.05 eV at more than half of the walls. It does so at four of the six that were calculated, one of them by only 0.07 eV, and the other two give no binding, since the vacancy hops. That too is weak, as it tests only a sign, and our rule for telling a hop was settled after those runs.", "frame": "The wall lies in the xy plane, with the domain A above it and B below, and a step moves it upwards, so that B grows. From the non-polar parent, A's cations are shifted against its anions towards +x, and B's towards −x, and at a 90° wall both towards +z as well. A row is a line of atoms along x.", "meanings": "The binding energy is how far the lowest of the wall's places lies below the defect deep in the domain that it prefers. It's about zero or negative for a defect that repels the wall. It's counted from the named site, and another may be far lower even in a domain. The highest climb is the largest rise from any place to a later one as the wall passes, where steps beyond those calculated are taken to have the clean barrier.", "binding_energy_eV": {"r²SCAN+rVV10": -0.002, "r²SCAN": -0.002, "PBEsol": -0.003, "LDA": -0.003, "HSE06": -0.002}, "energy_deep_in_B_less_that_deep_in_A_eV": {"r²SCAN+rVV10": -0.026, "r²SCAN": -0.025, "PBEsol": -0.03, "LDA": -0.034, "HSE06": -0.023}, "clean_wall's_barrier_eV": {"r²SCAN+rVV10": 0.141, "r²SCAN": 0.158, "PBEsol": 0.127, "LDA": 0.08, "HSE06": 0.145}, "barrier_of_the_step_through_the_defect_upwards_and_downwards_eV": {"r²SCAN+rVV10": [0.096, 0.191], "r²SCAN": [0.11, 0.203], "PBEsol": [0.092, 0.187], "LDA": [0.051, 0.14], "HSE06": [0.099, 0.197]}, "highest_climb_to_pass_the_defect_upwards_and_downwards_eV": {"r²SCAN+rVV10": [0.207, 0.233], "r²SCAN": [0.219, 0.244], "PBEsol": [0.203, 0.233], "LDA": [0.154, 0.188], "HSE06": [0.213, 0.235]}, "agreement": "Every method puts the defect's binding energy to the wall within 0.02 of zero. Every method puts the barrier of the step through the defect, as the mean of its two directions, less the clean wall's within 0.02 of zero. The methods agree on the sign of the highest climb to pass the defect, in the harder direction, less the clean wall's barrier, and span 21% of the largest value.", "as_the_wall_passes": {"states": ["defect deep in A", "wall 5.1 Å below the defect", "top of band 1", "wall 0.0 Å below the defect", "top of band 2", "wall 5.0 Å above the defect", "top of band 3", "wall 10.0 Å above the defect", "defect deep in B"], "energies_eV": {"r²SCAN+rVV10": [0.0, 0.025, 0.207, 0.086, 0.181, -0.01, 0.127, -0.024, -0.026], "r²SCAN": [0.0, 0.023, 0.219, 0.084, 0.193, -0.01, 0.144, -0.023, -0.025], "PBEsol": [0.0, 0.029, 0.203, 0.085, 0.177, -0.01, 0.113, -0.028, -0.03], "LDA": [0.0, 0.032, 0.154, 0.077, 0.127, -0.012, 0.064, -0.032, -0.034], "HSE06": [0.0, 0.021, 0.213, 0.089, 0.188, -0.008, 0.134, -0.021, -0.023]}}, "in_r²SCAN+rVV10": {"clean_wall_energy_mJ_per_m2": 368, "single_domain": {"lattice_Å": {"a": 5.251, "b": 5.039, "c": 5.063}, "change_of_polarisation_as_the_wall_passes_by_Berry_phases_µC_per_cm2": 107.8}, "deep_in_A": {"a vacancy of O": {"distances_of_the_nearest_counter_ions_from_the_empty_site_Å": [2.07, 2.12, 2.23, 2.29]}, "furthest_move_of_a_host_atom": "O, by 0.08 Å"}, "deep_in_B": {"a vacancy of O": {"distances_of_the_nearest_counter_ions_from_the_empty_site_Å": [2.08, 2.13, 2.22, 2.28]}, "furthest_move_of_a_host_atom": "O, by 0.08 Å"}, "at_the_lowest_of_the_wall's_places": {"a vacancy of O": {"distances_of_the_nearest_counter_ions_from_the_empty_site_Å": [2.08, 2.13, 2.23, 2.28]}, "furthest_move_of_a_host_atom": "O, by 0.08 Å"}}, "from_the_last_filled_level_to_the_first_empty_one_on_the_k-mesh_deep_in_A_deep_in_B_and_at_the_lowest_place_eV": {"r²SCAN+rVV10": [1.81, 1.84, 1.85], "HSE06": [2.46, 2.48, 2.49], "with_the_walls_and_no_defect": {"r²SCAN+rVV10": 4.5, "HSE06": 5.62}}, "structure_in_r²SCAN+rVV10": {"about": "The atoms within 3.9 Å of the defect at the lowest of the wall's places, in Å from it.", "atoms": ["Hf -1.238 -1.368 -0.955", "Zr 1.236 -1.079 1.362", "Hf -1.249 1.229 1.375", "Zr 1.296 1.591 -0.995", "O -2.434 0.181 -0.025", "O 0.568 0.718 2.317", "O 2.493 0.168 0.000", "O 0.004 2.578 0.363", "O 0.001 -2.615 0.395", "O 0.612 -1.850 -1.911", "O 0.554 0.727 -2.667", "O -1.982 -0.498 2.392", "O -1.935 -0.505 -2.671", "O -1.956 2.136 -1.993", "O -2.507 -2.435 0.396", "O 2.557 -2.454 0.392", "O 0.560 -1.902 3.099", "O -2.506 2.797 0.392", "O 2.555 2.816 0.396"]}, "run_times": ["r²SCAN+rVV10 relaxation of the unit cell in our DFT code, with starts or steps proposed by the learned potential PET-MAD, and its Berry phases (12 atoms): 55 s on 8 vCPUs (AMD EPYC).", "r²SCAN+rVV10 relaxations and elastic bands of a clean wall in our DFT code, with starts or steps proposed by the learned potential PET-MAD (108 atoms): 3,581 s on 8 vCPUs (AMD EPYC).", "r²SCAN+rVV10 single points in our DFT code, with a search for lower electronic states (108 atoms): 784 s on 8 vCPUs (AMD EPYC).", "r²SCAN+rVV10 relaxations and elastic bands of the clean wall in the defect's cell, in our DFT code, with starts or steps proposed by the learned potential PET-MAD (216 atoms): 1,965 s on 32 vCPUs (AMD EPYC).", "r²SCAN+rVV10 relaxations of the defect with the wall at one place, in our DFT code, with starts or steps proposed by the learned potential PET-MAD, 6 runs (215 atoms): 312 to 837 s each on 16 vCPUs (AMD EPYC).", "r²SCAN+rVV10 relaxations in our DFT code, where the defect's forms at the wall's places differed, from each other's: 10 s on 16 vCPUs (AMD EPYC).", "a search by the learned potential PET-MAD for forms of the defect with one anion moved far, and r²SCAN+rVV10 relaxations in our DFT code of any low ones, 6 runs (215 atoms): 605 to 3,281 s each on 16 vCPUs (AMD EPYC, Intel Xeon).", "r²SCAN+rVV10 elastic bands of one step of the wall, in our DFT code, with starts or steps proposed by the learned potential PET-MAD, 3 runs (215 atoms): 2,180 to 3,239 s each on 16 vCPUs (AMD EPYC).", "r²SCAN+rVV10 single points in our DFT code, with a search for lower electronic states, 2 runs (215 to 216 atoms): 1,004 to 13,574 s each on 16 vCPUs (AMD EPYC, Intel Xeon 6975P-C).", "r²SCAN relaxation of the unit cell in our DFT code, with starts or steps proposed by the learned potential PET-MAD, and its Berry phases (12 atoms): 61 s on 8 vCPUs (AMD EPYC).", "r²SCAN single points in our DFT code, with a search for lower electronic states, 2 runs (215 to 216 atoms): 987 to 1,499 s each on 16 vCPUs (AMD EPYC).", "PBEsol relaxation of the unit cell in our DFT code, with starts or steps proposed by the learned potential PET-MAD, and its Berry phases (12 atoms): 62 s on 8 vCPUs (AMD EPYC).", "PBEsol single points in our DFT code, with a search for lower electronic states, 2 runs (215 to 216 atoms): 329 to 427 s each on 16 vCPUs (AMD EPYC, Intel Xeon).", "LDA relaxation of the unit cell in our DFT code, with starts or steps proposed by the learned potential PET-MAD, and its Berry phases (12 atoms): 55 s on 8 vCPUs (AMD EPYC).", "LDA single points in our DFT code, with a search for lower electronic states, 2 runs (215 to 216 atoms): 239 to 742 s each on 16 vCPUs (AMD EPYC, Intel Xeon).", "HSE06 relaxation of the unit cell in our DFT code, with starts or steps proposed by the learned potential PET-MAD (12 atoms): 60 s on 8 vCPUs (AMD EPYC).", "HSE06 single points in our DFT code, with a search for lower electronic states, 2 runs (215 to 216 atoms): 147 to 250 s each on one H200."]}